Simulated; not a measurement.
{"formula": "ScCoIrSi2", "space_group": "I-4m2", "property": "Bader charges", "method": {"name": "r²SCAN, with Bader's analysis of the density", "program": "our DFT code", "known_error": "In our tests on over 100 crystals, our DFT code's and VASP's mean charges of an element differed by 0.01 e in the median, and by about 0.3 e at most, in perchlorates, where our DFT code's match a calculation with all the electrons."}, "notes": ["A Bader charge is not an oxidation state: in a salt it's usually smaller, and in an alloy it also counts how the atoms share the space.", "Our own script averages the atoms' charges, and gives any maximum of the density on a bond between two like atoms of a non-metal or metalloid to those atoms.", "Electrons between the atoms, as in an electride, count as an atom's unless the density has a maximum there.", "The values leave out spin–orbit coupling.", "The remaining notes are on the crystal's structure and ground state.", "r²SCAN puts the magnetic metals Cr, Fe and Co too low in energy beside many of their compounds, so one that has been made can seem unstable, most of all where that element is among its competing phases."], "structure": {"cell": {"a": 3.874, "c": 9.724}, "sites": [["Sc", "2a", 0, 0, 0], ["Co", "2c", 0, 0.5, 0.25], ["Ir", "2d", 0, 0.5, 0.75], ["Si", "4e", 0, 0, 0.3793]], "relaxed_in": "r²SCAN", "starting_structure": "a calculated one from the Open Quantum Materials Database"}, "values": {"mean_charges_e": {"Sc": 1.66, "Co": -0.35, "Ir": -2.33, "Si": 0.51}, "mean_basin_volumes_Å3": {"Sc": 11.0, "Co": 13.0, "Ir": 23.3, "Si": 12.8}}, "ground_state": {"method": "r²SCAN", "program": "our DFT code", "energy_above_hull_meV_per_atom": 45, "magnetic_order": "none"}, "run_times": {"this_property": ["Our DFT code, r²SCAN single point with Bader charges (5 atoms, 1,200 k-points): 42 s on 4 vCPUs (AMD EPYC)."]}}